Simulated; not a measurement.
{"material": "amorphous Ta₇₇N₂₃", "nominal_atomic_percent": {"N": 23.0, "Ta": 77.0}, "how_its_cells_were_made": "The learned potential PET-MAD-S 1.6 cooled 6 melts of about 100 atoms (starting temperature 4400 to 4500 K) at 96 to 300 K/ps, with its pressure corrected to DFT's, to 45% of their starting temperature, and then to 300 K in a few ps. VASP, in r²SCAN at one k-point, without spin, then relaxed each glass's atoms and volume at 0 K. Springs keep nitrogen atoms from pairing while a cell is hot, so a real melt might lose that nitrogen as gas. So fast a quench leaves more disorder than a real glass has, and the composition may really crystallise or unmix.", "cell": "Number 2 of 5. One cell's values scatter about the glass's.", "atoms_in_the_cell": {"N": 23, "Ta": 77}, "structure": {"method": "A learned potential's quench, relaxed in r²SCAN by VASP.", "cubic_cell_side_angstrom": 11.617, "positions_angstrom": {"N": [[1.26, 10.32, 4.14], [1.31, 2.51, 4.69], [5.98, 7.34, 3.83], [9.5, 2.83, 3.15], [4.52, 10.17, 6.35], [10.01, 10.14, 10.39], [5.79, 1.98, 3.7], [3.93, 4.71, 8.41], [6.71, 0.16, 10.89], [0.79, 1.02, 0.91], [0.09, 4.75, 1.8], [1.01, 5.21, 9.47], [7.67, 7.96, 7.35], [0.41, 8.57, 10.23], [9.36, 9.02, 4.32], [0.74, 7.79, 4.6], [1.91, 2.52, 7.63], [3.52, 10.35, 2.76], [7.97, 5.36, 4.55], [8.48, 11.48, 5.68], [8.62, 0.3, 1.82], [6.26, 9.13, 9.87], [10.37, 9.4, 6.84]], "Ta": [[7.55, 0.21, 7.51], [6.89, 6.68, 5.88], [11.14, 9.3, 3.34], [9.6, 2.04, 8.37], [2.89, 5.27, 10.36], [9.18, 1.9, 5.05], [3.74, 2.58, 8.84], [0.65, 9.38, 5.98], [4.15, 6.23, 3.44], [0.56, 6.49, 2.9], [2.01, 4.74, 7.55], [5.61, 4.75, 9.66], [7.61, 2.01, 2.62], [9.7, 7.35, 7.43], [0.01, 5.83, 5.85], [10.6, 1.15, 2.11], [1.44, 0.37, 7.95], [5.98, 9.32, 7.67], [8.38, 1.19, 11.57], [4.83, 8.48, 5.2], [0.1, 2.86, 6.5], [9.2, 4.51, 6.1], [11.17, 9.81, 8.71], [5.07, 8.44, 2.1], [1.43, 11.01, 1.94], [3.75, 10.23, 0.63], [8.4, 9.38, 6.06], [9.45, 6.87, 4.32], [6.89, 3.63, 0.49], [11.17, 0.4, 10.73], [5.03, 5.77, 0.63], [6.72, 10.94, 1.27], [2.36, 0.89, 11.12], [4.98, 11.13, 9.96], [6.7, 3.69, 4.7], [2.36, 4.69, 1.66], [3.21, 10.93, 4.92], [0.48, 0.58, 4.62], [11.38, 3.57, 3.65], [4.09, 2.93, 0.1], [2.73, 7.28, 0.78], [10.71, 5.05, 8.57], [3.08, 2.07, 5.91], [8.0, 4.51, 8.6], [7.12, 7.26, 9.17], [9.94, 7.95, 10.32], [7.13, 8.27, 0.24], [4.72, 3.54, 2.81], [6.49, 2.0, 9.7], [8.9, 11.06, 3.67], [9.54, 4.32, 1.64], [9.62, 7.31, 1.48], [6.58, 2.66, 7.13], [4.55, 0.57, 2.62], [4.34, 6.78, 7.87], [0.43, 8.66, 0.74], [0.03, 5.67, 11.41], [7.97, 10.38, 9.93], [7.11, 5.91, 2.61], [4.77, 0.36, 7.35], [4.64, 4.61, 6.26], [2.15, 2.04, 2.72], [2.43, 8.68, 3.3], [0.82, 2.95, 9.5], [9.54, 10.14, 0.82], [1.98, 9.95, 10.2], [10.42, 11.6, 6.69], [2.34, 4.41, 4.57], [0.44, 3.02, 0.65], [1.21, 7.31, 8.77], [9.8, 3.33, 10.68], [4.35, 8.2, 10.12], [8.35, 5.77, 11.19], [2.43, 7.03, 5.76], [2.95, 9.37, 7.62], [6.4, 0.37, 4.84], [7.57, 8.69, 3.22]]}}, "density": {"method": "The volume that VASP's r²SCAN gave after the learned potential's quench.", "known_error": "Against 31 measured amorphous metals it was 3% high on average, and its root-mean-square error in a change was 9%.", "g_per_cm3": 15.1}, "resistivity": {"method": "Calculated by the Kubo–Greenwood formula, in r²SCAN without spin, by our plane-wave PAW DFT code, at 500 eV on a shifted 3×3×3 mesh. The formula's delta function is broadened to a half-width of 0.1 eV at 1/e of its height. The conductivity is averaged over the axes. The structure is VASP's relaxed one, with no thermal motion, so the temperature enters only by the Fermi function. Spin–orbit coupling, localisation beyond the cell, and a real sample's impurities, voids and surfaces are left out.", "known_error": "It narrowly missed our bar on 93 measured amorphous metals with under 40% of Mn, Fe and Co. It was about 10% low on average, and the root-mean-square error of the logarithm was 26% (32% among films), against 53% for one constant. By a split made afterwards, the 71 that are based on transition metals give 21% against 28%, with 83% of clearly different pairs in the right order, where our bar is 85%. All ten that measure over 300 µΩ cm came out at 0.4 to 0.7 of that. Only one of the 93 held nitrogen, and none was a boride or phosphide of an early transition metal.", "cautions": ["Some of these results are doubtful; see the notes after them."], "at_300_k_microohm_cm": 194.0, "at_other_broadenings_microohm_cm": {"0.05 eV": 197.0, "0.2 eV": 195.0, "0.4 eV": 183.0}, "notes_on_the_results": {"cautions": ["In this cell, Bragg reflections are stronger than in most of our glasses, and such partial order can lower the resistivity.", "Among the checked alloys that were calculated at 100 to 200 µΩ cm, one constant did as well as this method (22%), so a small difference from another such alloy may not be real."]}}, "density_of_states": {"method": "Our sums over the same levels, in r²SCAN without spin, by our plane-wave PAW DFT code, each broadened by exp(−x²/s²) with s = 0.15 eV, and counting both spins.", "known_error": "It wasn't checked against measurements. A measured Sommerfeld coefficient is larger than the bare one, by the electrons' coupling to vibrations and spins.", "at_the_fermi_level_per_ev_and_atom": 0.54}, "run_times": ["r²SCAN ground state and Kubo–Greenwood sums in our DFT code (100 atoms): 236 s on 16 vCPUs (AMD EPYC)."]}